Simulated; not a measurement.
{"formula": "BiPO4", "space_group": "Pmn2_1", "property": "orbital make-up of the electronic states", "method": {"name": "r²SCAN, with Löwdin's projections of the states", "program": "our DFT code", "known_error": "In our tests on 61 crystals, our DFT code and VASP agreed within 0.05 eV on a centre and 1 point on a share nine times in ten, but another choice of orbitals often changes a share by 10 to 60% of itself, and typically moves a centre by 0.1 eV, or by 0.3 for an early metal's d and 0.7 for a metal's p."}, "notes": ["Our DFT code projects the states on free atoms' orbitals, made orthogonal by Löwdin's method, and our own script averages over energy, so counts and shares are approximate.", "A shell's centre is the mean energy of the middle 80% of its filled states, over all its element's atoms, and its marks are the means around their 10% and 90% points. Its count includes its share of the bonds, so a formally empty shell has one too.", "What a shell has below the lowest energy that is counted, as in the 2s bands of N, O and F, is left out, so its count can be short.", "Energies are from the valence-band top, and states are counted down to −12 eV, or −17 for Bi 6s. A shell may have gaps between its marks, so its centre is a mean and needn't be a level. Weight in a distant band can pull a mark far out, and the centre too.", "The shares of the highest filled and the lowest empty state are means over any states that are degenerate with them. Those within 0.3 eV can differ, since a flatter band nearby can outweigh that state.", "The rest of the states lies in shells that aren't named, such as most elements' outer s, or in no orbital, as between the atoms.", "These states are calculated without spin–orbit coupling, which would split Bi 6p.", "The remaining notes are on the crystal's structure and ground state.", "With spin–orbit coupling a gap in r²SCAN is usually too narrow, so it needn't be nearer the real one than the gap without."], "caution": "The crystal's structure or ground state is in some doubt; see the notes after the results.", "values": {"filled_shells": {"Bi 6s": {"electrons_per_atom": 1.9, "centre_eV": -8.26, "lower_mark_eV": -10.4, "upper_mark_eV": -1.1}, "Bi 6p": {"electrons_per_atom": 1.2, "centre_eV": -4.6, "lower_mark_eV": -7.2, "upper_mark_eV": -2.1}, "P 3p": {"electrons_per_atom": 1.0, "centre_eV": -5.36, "lower_mark_eV": -6.5, "upper_mark_eV": -3.2}, "O 2p": {"electrons_per_atom": 5.0, "centre_eV": -3.21, "lower_mark_eV": -6.8, "upper_mark_eV": -0.9}}, "shares_within_0.3_eV_of_the_valence_band_top_percent": {"O 2p": 80, "Bi 6s": 15, "Bi 6p": 2, "the rest": 2}, "shares_within_0.3_eV_of_the_conduction_band_bottom_percent": {"Bi 6p": 73, "O 2p": 7, "P 3p": 2, "Bi 6s": 1, "the rest": 17}, "shares_of_the_highest_filled_state_percent": {"O 2p": 80, "Bi 6s": 16, "Bi 6p": 2, "the rest": 2}, "shares_of_the_lowest_empty_state_percent": {"Bi 6p": 74, "O 2p": 4, "P 3p": 4, "Bi 6s": 2, "the rest": 16}}, "structure": {"cell": {"a": 6.983, "b": 4.845, "c": 4.781}, "sites": [["Bi", "2a", 0, 0.1279, 0], ["P", "2a", 0, 0.6797, 0.4664], ["O", "2a", 0, 0.3699, 0.4136], ["O", "2a", 0, 0.7101, 0.7863], ["O", "4b", 0.1726, 0.8317, 0.3285]], "relaxed_in": "r²SCAN", "starting_structure": "a calculated one from the Alexandria database"}, "ground_state": {"method": "r²SCAN", "program": "our DFT code", "energy_above_hull_meV_per_atom": 29, "magnetic_order": "none"}, "notes_on_the_results": {"notes": ["The remaining notes are on the crystal's structure and ground state.", "The crystal lies 29 meV per atom above another structure of this formula, one from the Materials Project in space group P2_1/c.", "Without spin–orbit coupling, a wide gap in r²SCAN of an oxide of Bi is typically within about 10% of the measured edge of absorption."]}, "run_times": {"this_property": ["Our DFT code, r²SCAN single point with density of states (12 atoms, 120 k-points, 1,152-point k-mesh for the density of states): 21 s on 16 vCPUs (AMD EPYC)."]}}